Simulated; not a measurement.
{"formula": "Ba2GeAs2", "space_group": "P2_1/c", "property": "point defect", "of": {"defect": "C on As's site", "site": ["As", "4e", 0.2363, 0.6003, 0.6637]}, "method": {"name": "HSE06 supercell at one k-point, with the atoms held where r²SCAN+rVV10 left them after a search in PBEsol, and corrected for its size", "program": "VASP 6.6.1, with our DFT code for the band gap and the permittivities, and pydefect 0.10.1 for the correction"}, "notes": ["Charges from +1 to −3 were calculated, in a supercell of 60 atoms whose images lie 9.7 Å apart. There, at one mean-value k-point, away from Γ, VASP relaxed 15 defect structures with PBEsol, and then, with r²SCAN+rVV10, the best at each charge that the defect held. A relaxation stops, often at its first step in the second functional, once it is predicted to gain under 4 meV more in the first or 8 meV in the second, and that gain is counted. One that runs out of steps may have up to 50 meV left. The size correction (after Kumagai and Oba) uses a static permittivity of 14.9 to 18.9 by axis. Of two sites it is on the one that is lowest at a charge of −1, by 0.17 eV in PBEsol. Its other charges were started only there, and on another site its levels may differ.", "Only the nearest neighbours are listed, so longer bonds may be left out."], "caution": "Some of these results are doubtful; see the notes after them.", "structure": {"cell": {"a": 8.743, "b": 9.69, "c": 7.662, "beta": 106.04}, "sites": [["Ba", "4e", 0.0034, 0.1418, 0.2577], ["Ba", "4e", 0.4824, 0.6625, 0.1022], ["Ge", "4e", 0.3604, 0.0318, 0.9756], ["As", "4e", 0.2363, 0.6003, 0.6637], ["As", "4e", 0.2436, 0.099, 0.6671]], "relaxed_in": "r²SCAN+rVV10", "starting_structure": "a calculated one from the Materials Project"}, "values": {"host_band_gap_eV": 0.91, "stable_charges": [0, -1], "transition_levels": [{"charges": "0/-1", "above_valence_band_eV": 0.43, "below_conduction_band_eV": 0.48}]}, "ground_state": {"method": "r²SCAN+rVV10", "program": "our DFT code", "energy_above_hull_meV_per_atom": 0, "magnetic_order": "none"}, "notes_on_the_results": {"notes": ["VASP then ran HSE06 on two of the defect's structures and on the perfect cell, with the atoms held. Those are the states that were stable in r²SCAN or might become so, and the hybrid hasn't tested any other charge. The valence-band top is the perfect cell's highest level, moved by r²SCAN's step from its k-point to the true top, and the gap of 0.9 eV is HSE06's by our DFT code.", "As the Fermi level rises through the gap, the defect's charge goes from 0 to −1. (0/−1) lies 0.43 eV above the valence-band top and 0.48 eV below the conduction-band bottom. No positive state was found to be stable in the gap.", "Counting from the valence-band top, the study from r²SCAN+rVV10's energies, in the same gap, has (0/−1) not settled.", "At a charge of −1, it has 1 Ge at 1.89 Å, where As had 1 Ge at 2.40 Å, and lies 0.4 Å off the site. At a charge of 0, with one unpaired electron and 53% of the atoms' spin on one C and one Ge, it has 1 Ge at 1.87 Å, where As had 1 Ge at 2.40 Å, and lies 0.4 Å off the site.", "At a charge of 0 the structure wasn't relaxed in the hybrid, and may spread the hole too far in so polar a crystal, so its level may be deeper.", "The remaining notes are on the crystal's structure and ground state.", "At its size, the gap in r²SCAN+rVV10 is typically 20 to 40% too narrow, by our tests, and can be under half the real one."], "on_the_method": {"known_error": "Only two deep acceptors' levels were checked, which were 0.06 and 0.13 eV deeper than measured."}}, "run_times": {"this_property": ["Our DFT code, r²SCAN single point (20 atoms, 16 k-points): 16 s on 4 vCPUs (AMD EPYC).", "Our DFT code, r²SCAN single point (20 atoms, 72 k-points): 14 s on 16 vCPUs (AMD EPYC).", "Our DFT code, r²SCAN single point with band energies, 3 runs (20 atoms, 40 k-points): from 13 s (bands at 29 k-points) to 34 s (bands at 99 k-points) on 16 vCPUs (AMD EPYC), summing to 62 s.", "Our DFT code, HSE06 single point with band energies (20 atoms, 24 k-points, bands at 3 k-points): 4.5 min on 32 vCPUs (AMD EPYC).", "Our DFT code, r²SCAN single point with band energies (20 atoms, 36 k-points, bands at 4 k-points): 10 s on 16 vCPUs (Intel Xeon).", "Our DFT code, r²SCAN DFPT Γ-point phonons, permittivity and Born charges with their ground state (20 atoms, 40 k-points, further k-points of its own for the field's response): 3.9 min on 16 vCPUs (AMD EPYC).", "pydefect, finite-size charge corrections, 41 runs: 2 to 5 s each on 4 vCPUs (AMD EPYC), summing to 2.0 min.", "Its runs, timed or not, include those on the perfect crystal, and the semilocal search for the defect's structures."]}}